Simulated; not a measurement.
{"formula": "SrCu2Ga5", "space_group": "Immm", "property": "orbital make-up of the electronic states", "method": {"name": "r²SCAN, with Löwdin's projections of the states", "program": "our DFT code", "known_error": "In our tests on 61 crystals, our DFT code and VASP agreed within 0.05 eV on a centre and 1 point on a share nine times in ten, but another choice of orbitals often changes a share by 10 to 60% of itself, and typically moves a centre by 0.1 eV, or by 0.3 for an early metal's d and 0.7 for a metal's p."}, "notes": ["Our DFT code projects the states on free atoms' orbitals, made orthogonal by Löwdin's method, and our own script averages over energy, so counts and shares are approximate.", "A shell's centre is the mean energy of the middle 80% of its filled states, over all its element's atoms, and its marks are the means around their 10% and 90% points. Its count includes its share of the bonds, so a formally empty shell has one too.", "Energies are from the Fermi level, and states are counted down to −12 eV, or −17 for Ga 4s and Ga 4p. A shell may have gaps between its marks, so its centre is a mean and needn't be a level. Weight in a distant band can pull a mark far out, and the centre too.", "Densities of states are of both spins, and are converged to about 5%, except beside narrow peaks and in dips. Those at the Fermi level are averaged over about 0.1 eV, so beside a steep edge they take in its tail.", "The rest of the states lies in shells that aren't named, such as most elements' outer s, or in no orbital, as between the atoms. Most metals' empty p shells aren't projected on, so their neighbours' counts and shares take in part of that weight.", "The empty d shell of Sr is projected on for the shares, and not for the counts.", "The d shell of Sr is wide enough to take in part of the neighbours' states, so its weight at the Fermi level can be too high."], "values": {"filled_shells": {"Cu 3d": {"electrons_per_atom": 9.7, "centre_eV": -3.85, "lower_mark_eV": -4.7, "upper_mark_eV": -2.9}, "Ga 4s": {"electrons_per_atom": 1.2, "centre_eV": -6.35, "lower_mark_eV": -10.1, "upper_mark_eV": -1.8}, "Ga 4p": {"electrons_per_atom": 2.3, "centre_eV": -3.67, "lower_mark_eV": -8.5, "upper_mark_eV": -0.8}}, "states_at_the_fermi_level_per_eV_per_atom": 0.27, "mean_states_per_eV_per_atom_in_ranges_from_the_fermi_level": {"−1.5 to 0 eV": 0.32, "−0.3 to 0 eV": 0.29, "0 to 0.3 eV": 0.27, "0 to 1.5 eV": 0.26}, "shares_at_the_fermi_level_percent": {"Ga 4p": 55, "Ga 4s": 18, "Sr 4d": 12, "Cu 3d": 9, "the rest": 6}, "states_at_the_fermi_level_per_eV_per_atom_of_its_element": {"Sr 4d": 0.26, "Cu 3d": 0.097, "Ga 4s": 0.077, "Ga 4p": 0.24}}, "structure": {"cell": {"a": 4.059, "b": 7.093, "c": 9.868}, "sites": [["Sr", "2a", 0, 0, 0], ["Cu", "4j", 0.5, 0, 0.2592], ["Ga", "2d", 0.5, 0, 0.5], ["Ga", "8l", 0, 0.1894, 0.3491]], "relaxed_in": "r²SCAN", "starting_structure": "a calculated one from the Alexandria database"}, "ground_state": {"method": "r²SCAN", "program": "our DFT code", "energy_above_hull_meV_per_atom": 43, "magnetic_order": "none"}, "notes_on_the_results": {"notes": ["Within 1.5 eV of the Fermi level the density of states, per eV and atom and averaged over about 0.1 eV, is highest (0.43) at the lower end of that range. Within 1.5 eV of the Fermi level it is lowest (0.22) at +0.70 eV.", "The remaining notes are on the crystal's structure and ground state.", "The crystal's relaxation began in space group C2/m with 8 atoms in the primitive cell, and ended within 0.03 Å of the higher symmetry of space group Immm."]}, "run_times": {"this_property": ["Our DFT code, r²SCAN single point with density of states, 2 runs (8 atoms, 10×10×10 k-mesh, 18×18×18 k-mesh for the density of states): 45 to 50 s each on 16 vCPUs (AMD EPYC).", "Of these, the runs added for the analysis of the shells (methods run: r²SCAN) used 12 vCPU-minutes.", "Of these, the runs added for the analysis of the Fermi level (methods run: r²SCAN) used 13 vCPU-minutes.", "A calculation may also rest on runs that weren't added for it."]}}